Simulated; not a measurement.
{"formula": "LaRhHg", "space_group": "Cmcm", "property": "orbital make-up of the electronic states", "method": {"name": "r²SCAN, with Löwdin's projections of the states", "program": "our DFT code", "known_error": "In our tests on 61 crystals, our DFT code and VASP agreed within 0.05 eV on a centre and 1 point on a share nine times in ten, but another choice of orbitals often changes a share by 10 to 60% of itself, and typically moves a centre by 0.1 eV, or by 0.3 for an early metal's d and 0.7 for a metal's p."}, "notes": ["Our DFT code projects the states on free atoms' orbitals, made orthogonal by Löwdin's method, and our own script averages over energy, so counts and shares are approximate.", "A shell's centre is the mean energy of the middle 80% of its filled states, over all its element's atoms, and its marks are the means around their 10% and 90% points. Its count includes its share of the bonds, so a formally empty shell has one too.", "Energies are from the Fermi level, and states are counted down to −12 eV, or −17 for La 5d and Hg 5d. A shell may have gaps between its marks, so its centre is a mean and needn't be a level. Weight in a distant band can pull a mark far out, and the centre too.", "Densities of states are of both spins, and are converged to about 5%, except beside narrow peaks and in dips. Those at the Fermi level are averaged over about 0.1 eV, so beside a steep edge they take in its tail.", "The rest of the states lies in shells that aren't named, such as most elements' outer s, or in no orbital, as between the atoms. Most metals' empty p shells aren't projected on, so their neighbours' counts and shares take in part of that weight.", "The d shell of La is wide enough to take in part of the neighbours' states, so its weight in the filled states and at the Fermi level can be too high.", "The f shell of La is empty in the free atom, so its count is mixed in from other states, and its weight in the filled states and at the Fermi level depends much on the projection.", "These states are calculated without spin–orbit coupling, which would split Hg 5d."], "caution": "The crystal's structure or ground state is in some doubt; see the notes after the results.", "values": {"filled_shells": {"La 5d": {"electrons_per_atom": 2.2, "centre_eV": -2.41, "lower_mark_eV": -5.3, "upper_mark_eV": -0.5}, "La 4f": {"electrons_per_atom": 0.2, "centre_eV": -1.78, "lower_mark_eV": -3.6, "upper_mark_eV": -0.4}, "Rh 4d": {"electrons_per_atom": 8.4, "centre_eV": -2.24, "lower_mark_eV": -3.3, "upper_mark_eV": -1.0}, "Hg 5d": {"electrons_per_atom": 9.9, "centre_eV": -7.55, "lower_mark_eV": -8.0, "upper_mark_eV": -6.9}}, "states_at_the_fermi_level_per_eV_per_atom": 0.5, "mean_states_per_eV_per_atom_in_ranges_from_the_fermi_level": {"−1.5 to 0 eV": 0.79, "−0.3 to 0 eV": 0.47, "0 to 0.3 eV": 0.52, "0 to 1.5 eV": 0.54}, "shares_at_the_fermi_level_percent": {"La 5d": 34, "Rh 4d": 26, "La 4f": 4, "Hg 5d": 1, "the rest": 36}, "states_at_the_fermi_level_per_eV_per_atom_of_its_element": {"La 5d": 0.5, "La 4f": 0.06, "Rh 4d": 0.39, "Hg 5d": 0.011}}, "structure": {"cell": {"a": 3.958, "b": 17.793, "c": 4.012}, "sites": [["La", "4c", 0, 0.0964, 0.25], ["Rh", "4c", 0, 0.4457, 0.25], ["Hg", "4c", 0, 0.29, 0.25]], "relaxed_in": "r²SCAN", "starting_structure": "a calculated one from the Alexandria database"}, "ground_state": {"method": "r²SCAN", "program": "our DFT code", "energy_above_hull_meV_per_atom": 0, "magnetic_order": "none"}, "notes_on_the_results": {"notes": ["Within 1.5 eV of the Fermi level the density of states, per eV and atom and averaged over about 0.1 eV, is highest (1.37) at −1.35 eV. Within 1.5 eV of the Fermi level it is lowest (0.38) at −0.60 eV.", "The remaining notes are on the crystal's structure and ground state.", "Learned potentials relaxed some other structures of this formula and put them higher, and DFT didn't calculate them, so one may still be lower."]}, "run_times": {"this_property": ["Our DFT code, r²SCAN single point with density of states (6 atoms, 9×9×9 k-mesh, 4,624-point k-mesh for the density of states): 57 s on 16 vCPUs (Intel Xeon)."]}}